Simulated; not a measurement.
{"material": "anatase TiO₂ with 1 Sc for Ti and 1 P for Ti in 16 formula units, in the lowest arrangement found, stress-free", "wanted": "its permittivity, soft modes and gap, as a capacitor's dielectric", "series": ["anatase TiO₂ with 1 M for Ti and 1 P for Ti in 16 formula units, in the lowest arrangement found, stress-free: M changes", "anatase TiO₂ with 1 Sc for Ti in 16 formula units, made neutral, in the lowest arrangement found, stress-free: what makes it neutral changes", "anatase TiO₂ with 1 Sc for Ti and 1 M for Ti in 16 formula units, in the lowest arrangement found, stress-free: M changes", "anatase TiO₂ with n times 1 Sc for Ti and 1 P for Ti, in the lowest arrangement found, stress-free: the share changes"], "method": "Plane-wave PAW DFT in VASP 6.6.1 (a patched build, r10 and r13), at 0 K and without spin, in a neutral periodic cell, Ti₁₄ScPO₃₂. It has a cutoff of 600 eV, mostly the GW potentials, a correction for Pulay stress, and 4 k-points, moved a quarter of a step off Γ. The learned potential PET-MAD relaxed all 5 distinct arrangements of the added and missing atoms. It then searched for distortions from 184 shaken starts, and PBEsol relaxed its lowest 4 minima and went on from the lowest. The arrangements had two searches, of which the second and longer favoured symmetric ones, and replaced the first only if PBEsol put it 3 meV per formula unit lower. As the cell repeats, its added Sc and P atoms form endless rows of sites under 4 Å apart, with the arrangement that is lowest in r²SCAN+rVV10 and PBEsol. Each functional relaxed the atoms and the lattice itself, and went on downhill wherever a vibration at Γ was unstable, alone or with a strain, whose stiffness was taken from the learned potential. So only distortions with this cell's period were tried. PBEsol had put another form of the anatase cell, with 2.0% less volume, within 14 meV per formula unit of its own, so r²SCAN+rVV10 and the LDA then relaxed it too. Since the functionals then had different forms of the anatase cell, r²SCAN+rVV10, PBEsol and the LDA each relaxed another functional's form too. That gave no minimum of this phase over 0.5 meV per formula unit below the one that each functional already had, which may be such a form itself. Each functional's values are for the lowest minimum of this phase that it reached, to within 0.5 meV per formula unit, and any force constants that it takes from PBEsol are for PBEsol's own relaxation of that form or of its start. Force constants are by central differences: along all 141 directions in PBEsol, and along the soft and polar ones (23 in r²SCAN+rVV10 and 40 in the LDA) in the others, with PBEsol's between the rest. Optical permittivities and Born charges are by perturbation theory, which VASP doesn't have for meta-GGAs. So each permittivity that is labelled r²SCAN+rVV10 has that functional's structure and forces, but PBEsol's optical part and Born charges on that structure. For fields of 1 MV/cm, the atoms are relaxed at fixed strain under the field's forces on their zero-field Born charges, with the symmetry that the field leaves. Gaps are on a finer mesh through Γ. A hybrid's is for the r²SCAN+rVV10 structure, as PBEsol's gap there plus the hybrid's change from it on a coarse mesh. The dielectric-dependent hybrid is PBE0 with its share of exact exchange set to 1 over PBEsol's mean optical permittivity there.", "definitions": "Permittivities are relative and at fixed strain, for one domain with classical ions at 0 K, and have no part from moving walls, hopping defects or carriers. a, b and c are the conventional axes of the ideal anatase structure, as this cell deforms them. Where it shears them, values along a, b and c are along the three perpendicular directions that lie nearest to them. A mean is a third of the trace. A numerical range is for every force constant being 0.1 eV/Å² stiffer or softer, and a permittivity is given as over a value where a direction that carries a dipole is too flat to resolve. The permittivity between two fields is the change in electric displacement over the change in field, each applied to the relaxed cell. An axis's soft mode is the lowest transverse vibration that gives at least a tenth of the ions' permittivity along it, or else the one that gives most. Where several give about a tenth, a slight change in the forces can change which that is. A negative frequency is an imaginary one. A polar distortion is one that allows a polarisation which the ions on their ideal sites wouldn't, and may be only a dopant's off-centring. Shifts are from the nearest ideal sites, less the anions' mean shift. Their polarisation has no part from the electrons, and includes that of the atoms that move around a dopant or vacancy, which isn't ferroelectricity. Space groups hold within 0.012 Å, and coordinations are Hoppe's effective ones. A cell's framework is the bonds of the cations on Ti's sites, up to 1.3 times each one's mean length. The cell counts as its phase while it keeps most of the ideal framework's bonds, gains few others, and keeps roughly its shape, so it may be tilted, distorted, or rebuilt around a dopant.", "known_errors": ["Against measurements, where the first method is judged by marks that were set beforehand. In these checks alone, a cell with any polar distortion counts as having a 1/ε of 0, since none of the measured crystals is ferroelectric.", "1/ε of rutile, anatase, SnO₂ and GeO₂ at room temperature, in r²SCAN+rVV10, PBEsol and the LDA: 7 values are off by a mean 27%, 31% and 21%, or with signs −23%, −31% and −19% (mark 20%). That misses.", "1/ε of rutile, titanates and BaZrO₃ under 50 K, in r²SCAN+rVV10, PBEsol and the LDA: 6 values are off by a mean 32%, 49% and 31%, or with signs −27%, −49% and −2.7% (mark 20%). That misses.", "1/ε between undoped oxides or their axes, in r²SCAN+rVV10, PBEsol and the LDA: 20 changes are off by 23%, 24% and 26% of their mean size (mark 50%); the sign is right in 20, 20 and 20 of 20 (mark 80%). That passes. Scored again afterwards, with each polar cell's own permittivity: 20 changes are off by 24%, 26% and 26% of their mean size; the sign is right in 20, 19 and 20 of 20.", "1/ε with doping or alloying, in rutile, perovskites and MgO, where Al in rutile has only a sign, in r²SCAN+rVV10, PBEsol and the LDA: 7 changes are off by 132%, 122% and 136% of their mean size (mark 50%); the sign is right in 8, 5 and 7 of 10 (mark 80%). That misses. Scored again afterwards, with each polar cell's own permittivity: 7 changes are off by 62%, 72% and 63% of their mean size; the sign is right in 8, 6 and 7 of 10.", "SrTiO₃'s permittivity between ±1 MV/cm at room temperature, from a fit that is probably extrapolated, and which of two directions in rutile a field lowers more, in r²SCAN+rVV10, PBEsol and the LDA: 1 value is off by 39%, 54% and 17%, or with signs 39%, 54% and 17% (mark 30%); the sign is right in 1, 1 and 1 of 1 (mark 100%). That misses.", "Undoped oxides' soft modes at room temperature, in r²SCAN+rVV10, PBEsol and the LDA: 11 values are off by a mean 17%, 27% and 15%, or with signs −14%, −27% and −9% (mark 15%). That misses.", "Undoped oxides' lattice constants at room temperature, in r²SCAN+rVV10, PBEsol and the LDA: 12 values are off by a mean 0.2%, 0.3% and 1.2%, or with signs −0.2%, −0.3% and −1.2% (mark 0.5%). That passes.", "Undoped oxides' optical permittivity, which for the first method is PBEsol's on its structure, in r²SCAN+rVV10, PBEsol and the LDA: 7 values are off by a mean 15%, 16% and 15%, or with signs 15%, 16% and 15% (mark 10%). That misses.", "Undoped oxides' gaps, mostly optical ones, in HSE06, the dielectric-dependent hybrid, r²SCAN+rVV10, PBEsol and the LDA: 18 values are off by a mean 8%, 6%, 29%, 42% and 40%, or with signs −2.6%, 3.0%, −29%, −42% and −40% (mark 10%); 11 changes are off by 38%, 20%, 38%, 48% and 43% of their mean size (mark 50%); the sign is right in 10, 11, 10, 9 and 10 of 11 (mark 80%). That passes.", "A ferroelectric cell's permittivity is that of one frozen domain. So a dopant or strain that makes it more polar can lower it here, and yet raise it at room temperature, by bringing the Curie point nearer. No such permittivity has a check against measurements.", "A finer k-mesh moved a soft mode's force constant by up to 0.1 eV/Å² in rutile, anatase and SrTiO₃, which is about 3% of a permittivity of 100, and 30% of one of 1,000. Equivalent axes can differ by as much. Four cases were repeated whole on finer meshes, which moved their gaps by under 1%.", "In the first 63 repeats in Quantum ESPRESSO, with other potentials, PBEsol's 1/ε differed by a median 3%. Soft crystals differed more: KTaO₃'s permittivity was about 330 here and 2,500 there, and BaO's 109 and 75.", "A doped cell is one arrangement, and not an average over them. So the arrangement, and the cell's shape, can decide the sign of a change, and of a trend with the share.", "The learned potential slightly favours polar forms. Of the first 135 cells that were searched again from another seed, two ended lower, by 1 and 4 meV per formula unit. "], "doubts": ["Some of these results are doubtful; see the notes after them."], "optical_permittivity_along_a_b_c": {"PBEsol on the r²SCAN+rVV10 structure": [6.07, 6.57, 5.67], "PBEsol": [6.07, 6.56, 5.68]}, "along each form's most polarisable axis (a in r²SCAN+rVV10 and PBEsol, by PBEsol's values; a in the LDA)": {"static_permittivity's_numerical_range": {"r²SCAN+rVV10": [65.8, 73.0], "PBEsol": [82.0, 103]}, "permittivity_between_fields_of_±1_MV_per_cm": {"r²SCAN+rVV10": 61.7, "PBEsol": 68.3}, "polarisation_gained_in_each_field_uC_per_cm2": {"r²SCAN+rVV10": [5.31, 5.44], "PBEsol": [5.91, 6.0]}, "energy_stored_in_each_field_J_per_cm3": {"r²SCAN+rVV10": [2.5, 2.56], "PBEsol": [2.69, 2.75]}}, "soft_mode_along_a_b_c_per_cm": {"r²SCAN+rVV10": [75, 62, 310], "PBEsol": [43, 58, 300]}, "its_share_of_the_ions'_permittivity": {"r²SCAN+rVV10": [0.12, 0.32, 0.22], "PBEsol": [0.22, 0.4, 0.12]}, "the_cell's_lowest_and_highest_optical_vibration_per_cm": {"PBEsol": [43, 1002]}, "gap_eV": {"r²SCAN+rVV10": 2.52, "PBEsol": 2.13, "HSE06": 3.66, "dielectric-dependent hybrid": 3.6}, "dielectric-dependent_hybrid's_share_of_exact_exchange": 0.164, "space_group": {"r²SCAN+rVV10": "P1, with a polar distortion", "PBEsol": "P1, with a polar distortion", "LDA": "Pm, whose arrangement is itself polar"}, "a_b_c_A": {"r²SCAN+rVV10": [3.832, 3.708, 9.686], "PBEsol": [3.826, 3.706, 9.708]}, "angles_deg": {"r²SCAN+rVV10": [90.0, 90.1, 90.0], "PBEsol": [90.0, 90.1, 90.0]}, "volume_per_formula_unit_A3": {"r²SCAN+rVV10": 34.41, "PBEsol": 34.42}, "polarisation_of_the_ions'_shifts_by_formal_charges_uC_per_cm2": {"r²SCAN+rVV10": 8.6, "PBEsol": 8.4}, "what_explains_them_in_r²SCAN+rVV10": {"by_element": {"Ti": {"shortest_bond_A": 1.776, "coordination": 5.7, "largest_shift_A": 0.17}, "Sc": {"shortest_bond_A": 1.975, "coordination": 4.8, "largest_shift_A": 0.2}, "P": {"shortest_bond_A": 1.536, "coordination": 4.0, "largest_shift_A": 0.47}, "O": {"largest_shift_A": 0.6}}, "framework's_bonds": {"ideal": 96, "lost": 2, "new": 0}, "valence_edge": {"elements'_shares": {"O": 0.96}}, "conduction_edge": {"elements'_shares": {"Ti": 0.97}}}, "changes": {"from": "anatase TiO₂, stress-free", "the permittivity between fields of ±1 MV/cm along the most polarisable axis": {"r²SCAN+rVV10": 4.4, "PBEsol": 5.7, "methods_agree_on_the_sign": "yes"}, "the gap, in eV": {"r²SCAN+rVV10": -0.03, "PBEsol": -0.01, "HSE06": -0.03, "dielectric-dependent hybrid": 0.1, "methods_agree_on_the_sign": "no"}}, "r²SCAN+rVV10_structure": {"cell_A": [[7.664, 0.0, -0.008], [0.0, 7.416, -0.003], [-0.01, -0.003, 9.686]], "fractional_positions": {"Ti": "0.0046 0.9975 0.9988; 0.2528 0.2602 0.4835; 0.9973 0.2434 0.2559; 0.9912 0.4992 0.0138; 0.2533 0.7473 0.4908; 0.9995 0.7539 0.2581; 0.5015 0.9975 0.9988; 0.7499 0.2471 0.4970; 0.5029 0.2487 0.2510; 0.7518 0.9992 0.7576; 0.5124 0.4990 0.9947; 0.7500 0.7519 0.4973; 0.5012 0.7490 0.2530; 0.7405 0.4993 0.7472", "Sc": "0.2515 0.0248 0.7547", "P": "0.1994 0.5009 0.7754", "O": "0.9789 0.9985 0.2093; 0.2436 0.3170 0.7060; 0.9982 0.2422 0.4548; 0.2527 0.0034 0.9709; 0.2525 0.0000 0.5517; 0.0064 0.2497 0.0465; 0.2499 0.2279 0.2881; 0.9972 0.0000 0.8010; 0.0086 0.4993 0.2115; 0.2455 0.6800 0.7048; 0.9986 0.7562 0.4567; 0.2478 0.4981 0.9334; 0.2483 0.5001 0.4790; 0.0120 0.7483 0.0473; 0.2501 0.7727 0.2922; 0.9983 0.4996 0.7976; 0.5174 0.9987 0.2063; 0.7581 0.2480 0.7054; 0.5023 0.2450 0.4540; 0.7526 0.9961 0.9609; 0.7471 0.9994 0.5425; 0.5018 0.2521 0.0432; 0.7497 0.2618 0.2927; 0.5077 0.0021 0.7990; 0.4866 0.4995 0.2077; 0.7558 0.7509 0.7059; 0.5018 0.7535 0.4556; 0.7578 0.5022 0.9657; 0.7475 0.4993 0.5445; 0.4968 0.7460 0.0434; 0.7497 0.7370 0.2939; 0.5190 0.4965 0.8008"}}, "notes_on_the_results": {"doubts": ["The anatase cell ends in another form in the LDA than in r²SCAN+rVV10 and PBEsol, so their values are for different structures, in which some distances differ by about 2.2 Å or more, even at one volume.", "In the LDA a vibration that carries a dipole is so soft that the static permittivity along each form's most polarisable axis (a in r²SCAN+rVV10 and PBEsol, by PBEsol's values; a in the LDA) is uncertain by more than 20%.", "The functionals differ more than twofold on the polarisation of its ions' shifts, so their static permittivities are for different states.", "In r²SCAN+rVV10, PBEsol and the LDA the cell is polar, so its permittivity may be a frozen ferroelectric's, and far from that at room temperature."]}, "run_times": ["a search with the learned potential PET-MAD (48 atoms): 305 s on 16 vCPUs (AMD EPYC).", "a search with the learned potential PET-MAD (48 atoms): 438 s on 32 vCPUs (AMD EPYC).", "PBEsol relaxation in VASP, 8 runs (48 atoms): 365 to 1,205 s each on 32 vCPUs (AMD EPYC, Intel Xeon).", "PBEsol forces on displaced atoms in VASP, 22 runs (48 atoms): 1,194 to 2,902 s each on 32 vCPUs (AMD EPYC, Intel Xeon).", "r²SCAN+rVV10 relaxation in VASP, 6 runs (48 atoms): 706 to 1,641 s each on 32 vCPUs (AMD EPYC, Intel Xeon).", "PBEsol permittivity and Born charges by perturbation theory in VASP, 3 runs (48 atoms): 1,981 to 4,048 s each on 32 vCPUs (AMD EPYC, Intel Xeon).", "r²SCAN+rVV10 forces on displaced atoms in VASP, 8 runs (48 atoms): 492 to 1,822 s each on 32 vCPUs (AMD EPYC, Intel Xeon).", "LDA relaxation in VASP, 5 runs (48 atoms): 323 to 1,240 s each on 32 vCPUs (AMD EPYC, Intel Xeon).", "LDA forces on displaced atoms in VASP, 9 runs (48 atoms): 177 to 1,464 s each on 32 vCPUs (AMD EPYC, Intel Xeon).", "r²SCAN+rVV10 relaxation under constant forces in VASP, 3 runs (48 atoms): 675 to 1,392 s each on 32 vCPUs (AMD EPYC, Intel Xeon).", "r²SCAN+rVV10 levels on a fine mesh in VASP (48 atoms): 1,587 s on 32 vCPUs (AMD EPYC).", "PBEsol relaxation under constant forces in VASP, 2 runs (48 atoms): 449 to 650 s each on 32 vCPUs (AMD EPYC).", "PBEsol levels on a fine mesh in VASP, 2 runs (48 atoms): 1,022 to 1,401 s each on 32 vCPUs (AMD EPYC).", "LDA permittivity and Born charges by perturbation theory in VASP (48 atoms): 3,165 s on 32 vCPUs (Intel Xeon).", "LDA relaxation under constant forces in VASP (48 atoms): 721 s on 32 vCPUs (Intel Xeon).", "LDA levels on a fine mesh in VASP (48 atoms): 1,037 s on 32 vCPUs (AMD EPYC).", "HSE06 single point in VASP (48 atoms): 1,574 s on 32 vCPUs (AMD EPYC).", "dielectric-dependent hybrid single point in VASP (48 atoms): 1,256 s on 32 vCPUs (AMD EPYC)."]}